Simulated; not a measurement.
{"property": "capture of carriers at a defect's level", "host": "wurtzite GaN", "formula": "GaN", "space_group": "P6_3mc", "defect": "P on a site of N next to P on a site of N", "symbol": "P_N–P_N", "level": "(+2/+1)", "series": ["Capture at the levels of P_N–P_N in wurtzite GaN", "Capture at the (+2/+1) level of P_N in wurtzite GaN, alone and with a neighbouring defect"], "method": "Every value is calculated by DFT, and not measured, in our plane-wave PAW DFT code. Each is under its method's name: the screened hybrid HSE06; DD-r²SCAN, which is r²SCAN with a share of 1/ε∞ = 0.184 of unscreened exact exchange; the middle-range hybrid HISS; or plain r²SCAN, whose gap is too narrow. The cell has 156 sites, on r²SCAN's lattice, with one mean-value k-point and smooth cutoffs centred on 480 eV (HSE06 and HISS) and 510 eV (DD-r²SCAN and r²SCAN). Each charge's start came from a search of many sites, shapes and spins in r²SCAN and HSE06, on an earlier build. HSE06 relaxed those starts. To find two states that a downhill path joins, one charge's structure is then given the other charge and relaxed. Each method relaxed both states at those spins, and followed each along the line through the minima, with closed shells kept unpolarised. Lower electronic states were searched for at both minima's structures, and not at the other points. The points take a looser SCF tolerance than the default, which moved a test's energy by under 0.2 meV. Where the carrier leaves its orbital on the defect, the difference of the two curves is extended as a straight line. Levels have Kumagai and Oba's correction (Phys. Rev. B 89, 195205), and count from that method's own band edges. The ions beyond the cell are added, as a second vibration that a point charge displaces, to the relaxation energies, Huang–Rhys factors, light, barriers and cross-sections. Cross-sections follow Alkauskas, Yan and Van de Walle (Phys. Rev. B 90, 075202), on each method's anharmonic curves. All take HSE06's electron–phonon coupling with the bands within 26 meV of the edge, uncorrected for the cell's charge, and a point charge's Sommerfeld factor at HSE06's harmonic mean mass. That analysis is by our own code. There is no spin–orbit coupling, dispersion term, vibrational entropy or narrowing of the gap by vibrations.", "lab_check": {"result": "This kind missed most of the marks that were set before it was compared with measurements. Only its levels passed. The figures are HSE06's, mostly for Si, Ge and GaN, and no gate oxide or silicon nitride was checked.", "levels": "Passed in HSE06 and DD-r²SCAN, and missed in the other two. 55 of 57 were found, and missed by 0.13 eV on average (10% of the gap), and by up to 0.67. DD-r²SCAN's missed by 0.13, HISS's by 0.18 and r²SCAN's by 0.28. Differences within a host missed by 0.14 eV, which is 90% of their mean size, though those over 0.2 eV had the right sign in 93% of pairs. The only three in oxides (Ga₂O₃ and ZnO) were all about 0.4 eV too shallow (34 to 71% of their depth). HSE06's gaps of GaN and AlN are 8% too narrow, and the other hybrids' 5 to 16% too wide. Oxides' gaps may be further off.", "relaxation_energies": "Missed. 20 were too large by 0.17 eV on average (53% of the measured mean), as an offset and not a factor, and the other hybrids' were larger still. In GaN about 0.07 eV of that comes from how the measured ones are defined. Changes within a host were good to 28%, and those over 0.1 eV had the right sign in 96% of pairs. Ten phonon energies were 37% too low, largely as they leave out the ions beyond the cell.", "light": "Missed. All 16 energies were too low, by 0.45 eV on average (17%; DD-r²SCAN's missed by 12% and HISS's by 11%) and by up to 1.3 in ZnO, though changes over 0.2 eV within a host all had the right sign. Ten widths in GaN were within 11% on average, but their order was unreliable.", "cross_sections": "Missed badly. 30 of 44 got a value. The 16 that release under three times their relaxation energy were off by a median factor of 10, and by up to 10⁵. The other 14 were off by a median factor of about 6,000, and by up to 10¹⁰ or more, nearly all too low, as were all 7 at attractive centres.", "barriers": "Missed. The cross-sections' own had a value for only 11, which missed by 0.02 eV on average, or as much as their size. Of the 16 classical barriers on the curves, 8 were under 0.1 eV, and the rest were 0.12 to 2.3 eV. So a high barrier or a small cross-section here doesn't show that the real capture is slow."}, "known_error": "A random sample, of 69 levels of 25 defects, was repeated in HSE06 in a cell about twice as large, at one k-point. In gaps over 2 eV the levels moved by 0.3% of the gap on average, the relaxation energies by 1.5% of their mean and the barriers by 5% of theirs. In narrower gaps those were 1.3%, 7% and 27%, the last mostly in a few cases. Cross-sections typically moved under twofold, but at worst by over 10⁵ (in Ge). By the later, fuller set of those repeats, about one in nine distances between the minima, and one in seven Huang–Rhys factors, moved by 10% or more. Searching 26 crossings in all coordinates changed their barriers by about 20% of their mean, and lowered 5 by over 0.1 eV. In a small cell, VASP's HSE06 repeated 172 sums of the two relaxation energies to 0.3% of their mean in the wider gaps, and to 0.5% in the narrower. In one more it ended in another electronic state, and was 55% higher. A barrier that rests on an extended curve is rough. Searching 61 defects again, with three times the random moves, found a lower state at 7 of their 183 stable charges (4%).", "definitions": "Q is the mass-weighted distance along the straight line from the higher charge's minimum (x = 0) to the lower's (x = 1). A charge's relaxation energy is its energy at the other's structure above its own minimum. Its phonon energy is from the cell's curvature along Q about that minimum, and its Huang–Rhys factor counts the phonons in its relaxation. A barrier on the curves is the least classical energy at which the two states meet, with the carrier at its band's edge. Tunnelling or a crossing off the line can make a real activation energy far lower, and a repulsive centre's field adds to it. Marcus's is (released − λ)²/4λ, for the mean relaxation energy λ, where the two are within twofold. A capture is inverted if it releases more than the final charge's relaxation energy. Light's energies are vertical ones, between the level and that band's edge. They're given where they lie in the gap and both charges keep the carrier on the defect, and don't show that it glows. A width is at half height, for a Gaussian. It takes one vibration along the line for all those in the cell, and so is narrower than they would give wherever soft and stiff ones both take part. A cross-section is for direct capture by many phonons alone, into one final structure, and is the coefficient over √(3kT/m), with the density-of-states mass. It leaves out capture through excited or hydrogen-like states, other vibrations, Auger capture and light, so a real one can be far larger. The carrier is taken to be in its band, though many oxides trap holes by themselves. A host's atom between the sites, with an empty site beside it, has sometimes just swung aside by about 1 Å, with its bonds whole. A small v is a vacancy.", "notes_with_values_in_HSE06_unless_they_name_another_method": ["Some of these results are doubtful; see the notes after them."], "band_gap_eV": {"HSE06": 3.21, "DD-r²SCAN": 3.69, "HISS": 4.06, "r²SCAN": 2.36}, "level_above_valence_band_eV": {"HSE06": 0.86, "DD-r²SCAN": 0.96, "HISS": 1.14, "r²SCAN": 0.2}, "distance_between_the_minima_u½Å": {"HSE06": 3.97, "DD-r²SCAN": 3.97, "HISS": 3.88, "r²SCAN": 4.27}, "longest_move_of_an_atom_Å": {"HSE06": 0.37, "DD-r²SCAN": 0.37, "HISS": 0.38, "r²SCAN": 0.38}, "part_of_each_relaxation_energy_from_ions_beyond_the_cell_eV": 0.14, "states": [{"charge": 2, "net_spin_μB": 0, "structure_in_HSE06": "One P lies 0.46 Å from a 4-fold site of N, with 4 Ga at 2.27 to 2.56 Å and 1 P at 2.29 Å. One P lies 0.46 Å from a 4-fold site of N, with 4 Ga at 2.27 to 2.57 Å and 1 P at 2.29 Å. Those two atoms are 2.29 Å apart.", "relaxation_is_a_rough_one_from_an_extended_curve_in": "r²SCAN", "relaxation_energy_eV": {"HSE06": 0.99, "DD-r²SCAN": 0.96, "HISS": 1.16, "r²SCAN": 0.7}, "phonon_energy_meV": {"HSE06": 34, "DD-r²SCAN": 34, "HISS": 37, "r²SCAN": 28}, "Huang_Rhys_factor": {"HSE06": 27.0, "DD-r²SCAN": 26.0, "HISS": 29.0, "r²SCAN": 21.0}}, {"charge": 1, "net_spin_μB": 1, "structure_in_HSE06": "One P lies on a 4-fold site of N, with 4 Ga at 2.23 to 2.29 Å. One P lies on a 4-fold site of N, with 4 Ga at 2.23 to 2.29 Å. Those two atoms are 3.01 Å apart.", "relaxation_energy_eV": {"HSE06": 1.34, "DD-r²SCAN": 1.41, "HISS": 1.54, "r²SCAN": 1.28}, "phonon_energy_meV": {"HSE06": 26, "DD-r²SCAN": 27, "HISS": 29, "r²SCAN": 23}, "Huang_Rhys_factor": {"HSE06": 48.0, "DD-r²SCAN": 49.0, "HISS": 50.0, "r²SCAN": 50.0}}], "electron_capture": {"reaction": "P_N–P_N(+2) + e⁻ → P_N–P_N(+1)", "centre": "attractive", "energy_released_eV": {"HSE06": 2.35, "DD-r²SCAN": 2.73, "HISS": 2.92, "r²SCAN": 2.17}, "Marcus's_barrier_eV": {"HSE06": 0.3, "DD-r²SCAN": 0.5, "HISS": 0.46, "r²SCAN": 0.35}, "emitted_light_eV": {"HSE06": 1.0, "DD-r²SCAN": 1.32, "HISS": 1.38, "r²SCAN": 0.89}, "its_width_at_0_K_eV": {"HSE06": 0.47, "DD-r²SCAN": 0.49, "HISS": 0.51, "r²SCAN": 0.46}, "doubts_on_the_cross_section": "The coupling along the line is very weak, as it is where symmetry forbids it, so other vibrations, or a band just past the edge, may carry the capture. An attractive centre often captures much faster through its hydrogen-like states.", "direct_multiphonon_cross_section_at_300_K_cm²": {"HSE06": 1.6e-20, "DD-r²SCAN": 2e-22, "HISS": 1.1e-22, "r²SCAN": 9.1e-20}, "its_range_among_the_hybrids_in_decades": 2.2, "in_HSE06": {"coupling_eV_per_u½Å": 0.0004, "coupling_taken_at": "P_N–P_N(+1)", "Sommerfeld_factor_at_300_K": 15.0, "coefficient_at_300_K_cm³_per_s": 4.1e-13, "cross_section_cm²": {"150 K": 9.2e-21, "450 K": 3.4e-20}, "its_activation_energy_near_300_K_eV": 0.04}}, "hole_capture": {"reaction": "P_N–P_N(+1) + h⁺ → P_N–P_N(+2)", "centre": "repulsive", "energy_released_eV": {"HSE06": 0.86, "DD-r²SCAN": 0.96, "HISS": 1.14, "r²SCAN": 0.2}, "barrier_on_the_curves_eV": {"HSE06": 0.01, "DD-r²SCAN": 0.0, "HISS": 0.0}, "Marcus's_barrier_eV": {"HSE06": 0.02, "DD-r²SCAN": 0.01, "HISS": 0.01, "r²SCAN": 0.16}, "absorbed_light_that_frees_the_carrier_eV": {"HSE06": 2.21, "DD-r²SCAN": 2.37, "HISS": 2.68, "r²SCAN": 1.48}, "direct_multiphonon_cross_section_at_300_K_cm²": {"HSE06": 4.3e-16, "DD-r²SCAN": 6.1e-16, "HISS": 5.3e-16, "r²SCAN": 1.9e-18}, "its_range_among_the_hybrids_in_decades": 0.2, "in_HSE06": {"coupling_eV_per_u½Å": 0.041, "coupling_taken_at": "P_N–P_N(+2)", "Sommerfeld_factor_at_300_K": 0.0056, "coefficient_at_300_K_cm³_per_s": 4.3e-09, "cross_section_cm²": {"150 K": 1.1e-16, "450 K": 7.5e-16}, "its_activation_energy_near_300_K_eV": 0.04}}, "agreement_between_methods": {"the_level_lies": {"in the gap's lower half": "HSE06, DD-r²SCAN, HISS and r²SCAN"}, "the_lower_barrier_on_the_curves_is": {"the hole's": "HSE06, DD-r²SCAN, HISS and r²SCAN"}, "the_electron's_capture_is": {"inverted": "HSE06, DD-r²SCAN, HISS and r²SCAN"}, "the_hole's_capture_is": {"not inverted": "HSE06, DD-r²SCAN, HISS and r²SCAN"}, "range_of_λ_among_the_hybrids_as_percent_of_its_mean": 15}, "atoms_in_HSE06": {"orbital_that_takes_the_carrier": "By Löwdin's projections at x = 0.5 and one k-point, which can make like atoms differ, it has 27% on P2 (mostly p), 27% on P1 (mostly p), 6% on Ga7 (mostly p) and 6% on Ga6 (mostly p), and 4% on the half of the atoms that is furthest from the defect.", "bonds_and_near_distances_that_change_most_Å_from_+2_to_+1": ["P1–P2 2.294 → 3.008", "Ga7–P2 2.570 → 2.289", "Ga6–P1 2.560 → 2.286", "Ga3–Ga8 2.704 → 2.854", "N1–Ga9 1.990 → 1.950", "N2–Ga10 1.991 → 1.951"], "columns": "atom | place at x = 0, in Å from the defect's middle | move to x = 1, in Å | moments at x = 0 and 1, in μB | Bader charges likewise", "nearest_atoms": ["P1 | -1.15 0.00 0.00 | -0.35 0.05 0.04 | 0.00 0.25 | -0.83 -0.97", "P2 | 1.15 0.00 0.00 | 0.36 0.06 0.04 | 0.00 0.25 | -0.83 -0.97", "Ga1 | 1.55 -2.06 0.84 | 0.01 0.03 -0.01 | 0.00 0.01 | 1.55 1.54", "Ga2 | -1.56 -2.06 0.84 | -0.01 0.03 -0.01 | 0.00 0.01 | 1.55 1.54", "Ga3 | 0.00 1.59 1.15 | 0.00 -0.20 -0.14 | 0.00 0.07 | 1.40 1.35", "Ga4 | 1.56 0.09 -2.23 | 0.01 0.00 0.03 | 0.00 0.01 | 1.57 1.56", "Ga5 | -1.57 0.10 -2.24 | -0.01 -0.01 0.03 | 0.00 0.01 | 1.57 1.56", "Ga6 | -3.30 1.13 0.81 | -0.07 -0.01 0.01 | 0.00 0.06 | 1.58 1.53", "Ga7 | 3.30 1.14 0.82 | 0.07 -0.01 0.00 | 0.00 0.06 | 1.58 1.53", "N1 | -4.71 0.08 0.07 | -0.09 0.00 0.00 | 0.00 0.05 | -1.66 -1.66", "N2 | 4.71 0.09 0.09 | 0.09 0.00 0.00 | 0.00 0.05 | -1.66 -1.66", "Ga8 | 0.00 2.95 3.48 | 0.00 -0.04 -0.06 | 0.00 0.00 | 1.68 1.69", "Ga9 | -6.36 0.98 0.72 | -0.04 0.01 0.01 | 0.00 0.01 | 1.69 1.69", "Ga10 | 6.37 1.01 0.72 | 0.04 0.00 0.01 | 0.00 0.01 | 1.69 1.69"]}, "curves_in_HSE06": {"columns": "x | Q in u½Å | the cell's energy in eV above its own minimum, of P_N–P_N(+2) | of P_N–P_N(+1). Brackets mark a point that the curve leaves out, as one charge's electrons are changing their state there or before it, and a dash one that wasn't obtained.", "points": ["-0.74 | -2.92 | 2.678 | –", "-0.59 | -2.36 | 1.462 | (3.927)", "-0.43 | -1.72 | 0.634 | 2.884", "-0.32 | -1.25 | 0.295 | 2.290", "0.00 | 0.00 | 0.000 | 1.200", "0.25 | 0.99 | 0.100 | 0.657", "0.50 | 1.98 | 0.315 | 0.292", "0.75 | 2.98 | 0.573 | 0.074", "1.00 | 3.97 | 0.851 | 0.000", "1.35 | 5.34 | (1.302) | 0.157", "1.67 | 6.61 | (1.899) | 0.632", "1.96 | 7.79 | (2.746) | 1.439", "2.25 | 8.92 | (3.961) | 2.645"]}, "host_crystal": {"primitive_cell_Å": ["3.1839 0.0000 0.0000", "-1.5920 2.7574 0.0000", "0.0000 0.0000 5.1846"], "supercell_matrix": [[3, -1, 1], [-2, -3, 2], [1, -2, -2]], "nearest_image_Å": 12.6, "means_over_directions_in_r²SCAN": {"optical_permittivity": 5.43, "static_permittivity": 9.95, "mean_longitudinal_optical_phonon_meV": 91}, "masses_of_one_band_and_valley_in_HSE06": {"electron": {"density_of_states": 0.2, "harmonic_mean": 0.2}, "hole": {"density_of_states": 1.4, "harmonic_mean": 0.51}}}, "notes_on_the_results": {"notes_with_values_in_HSE06_unless_they_name_another_method": ["P_N–P_N(+1) is never the lowest charge (a negative U), by at least 0.02 eV: +2 and 0 are equal at 0.84 eV from the valence band's edge."]}, "run_times": ["HSE06 relaxation and search for lower electronic states in our DFT code, 3 runs (156 atoms): 25 to 27 s each on one H100.", "HSE06 in our DFT code: both charges' relaxations, the points of both curves, and the searches for lower electronic states (156 atoms): 192 s on one H100.", "HSE06 relaxation of the perfect supercell, and band edges in the primitive cell, in our DFT code (156 atoms): 19 s on one H200.", "HSE06 electron–phonon couplings with the band edges in our DFT code (156 atoms): 122 s on one H100.", "DD-r²SCAN in our DFT code: both charges' relaxations, the points of both curves, and the searches for lower electronic states (156 atoms): 199 s on one H100.", "DD-r²SCAN relaxation of the perfect supercell, and band edges in the primitive cell, in our DFT code (156 atoms): 17 s on one H200.", "HISS in our DFT code: both charges' relaxations, the points of both curves, and the searches for lower electronic states (156 atoms): 224 s on one H100.", "HISS relaxation of the perfect supercell, and band edges in the primitive cell, in our DFT code (156 atoms): 28 s on one H200.", "r²SCAN in our DFT code: both charges' relaxations, the points of both curves, and the searches for lower electronic states (156 atoms): 853 s on 32 vCPUs (AMD EPYC 9755).", "r²SCAN relaxation of the perfect supercell, and band edges in the primitive cell, in our DFT code (156 atoms): 12 s on one H200."]}